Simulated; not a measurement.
{"property": "formation energy and charge levels of a defect in a 2D semiconductor or insulator", "host": "monolayer WSe₂ (2H) under 2% biaxial compression", "formula": "WSe2", "defect": "an adatom of Al", "symbol": "Al_ad", "series": ["Adatoms on monolayer WSe₂ under 2% biaxial compression, with what is put in changing", "Al_ad in monolayer WSe₂, with the biaxial strain changing"], "method": "Plane-wave PAW DFT in our DFT code, on a free-standing monolayer that repeats only in its plane, with no symmetry and no vibrations. r²SCAN+rVV10 made 80 rough relaxations in a cell of 48 sites at one k-point, from different sites, remade bonds, random moves and net spins, and from the lowest neutral shapes among 120 relaxations in a learned potential. The search had no starts from the learned potential PET-MAD. In 3,051 other cases its starts gave a neutral form over 0.1 eV (4% of a typical gap) below the other first starts' in 1.0%, and such a form of another defect in 2.4%. That test covered only neutral states. r²SCAN+rVV10 relaxed the lowest few at each charge in the main cell of 108 sites at Γ, and HSE06, which has no dispersion here, relaxed the lowest few of those, and each charge's shape at the next. r²SCAN+rVV10 also tried HSE06's lowest. rev-vdW-DF2 relaxed only r²SCAN+rVV10's lowest, or failing that HSE06's. Each of these three functionals has its own lattice, which is strained and held. Forces were brought under 0.025 eV/Å. The charges from −2 to +2 were tried. The screened hybrid is a single point on HSE06's structure. It is r²SCAN with a share of exact exchange that follows the sheet's calculated screening, from 7% at short range to 100% at long range. Spin–orbit coupling is only in the values that name it, which are single points with any moment along the normal. Each listed charge's lowest state in the main cell was tested by our DFT code's search for lower electronic states. A charged cell is corrected to a lone defect by our own form of the dielectric-slab correction (after Komsa and others, Phys. Rev. X 4, 031044), with r²SCAN+rVV10's static polarisabilities and the far atoms' potentials.", "lab_check_and_known_error": "This kind missed its lab check for levels, sites and ionisation energies, and passed it for the type of doping. The levels were measured by tunnelling in Mo and W dichalcogenides on substrates, while these sheets are free, and are themselves uncertain by 0.1 to 0.35 eV. With spin–orbit shifts added, HSE06's one-electron levels missed 21 measured depths by 0.30 eV on average (14% of the gap, against a mark of 10%), mostly by being shallower, and ordered 87% of clearly different pairs rightly. Its charge transition levels missed 12 by 0.29 eV (15%), the screened hybrid's by 0.27 (14%), and both ordered only 55% rightly. HSE06 had the measured type of doping in 24 of 26 cases, and the site, shape or spin in 10 of 14, some of them measured on thicker crystals, and two hosts' ionisation energies missed by 3% on average. Before doubtful measurements were set aside those were 25 of 29, 10 of 15 and, for three hosts, 6%. No formation energy was checked against a measurement. In r²SCAN+rVV10, and mostly in Mo and W dichalcogenides, a cell about twice as large moved formation energies and levels by 0.02 eV on average (under 1% of the mean energy or gap), though a shallow carrier's can move by 0.2. In that functional VASP repeated 49 formation energies to 0.02 eV on average (0.7% of their mean size), and 99 levels to under 0.01 eV (0.3% of the gap). In 59 cases from across this kind, a search with three times the starts found an HSE06 state that was over 0.1 eV lower (4% of a typical gap) at 10 of 195 charges, by up to 0.85 eV, though at none in a Mo or W dichalcogenide.", "definitions": "A defect counts as named while its guests stay near their sites and no other atom leaves its own by most of a bond. Other defects of the same atoms, such as swaps, weren't searched in full. Charge transition levels are thermodynamic, between the lowest shapes and spins found at each charge, and include the weakly screened energy of charging a sheet in vacuum. Of the band gaps, only the screened hybrid's and G₀W₀'s have that energy too, so a level just beyond another method's edge (a negative depth) can be inside a free sheet's gap. The screened hybrid's depths can be a few tenths of an eV too large, as its gap is mostly wider than G₀W₀'s and lacks spin–orbit coupling. A substrate or a dielectric would narrow the gap, and make donors and acceptors shallower. A carrier spreads over the cell if its mean weight on the outer half of the atoms is over 60% of that on all. A charge that is only such a carrier isn't counted, and a method that doesn't hold a charge has no value for its levels. A defect that is positive at mid-gap acts as a donor, and one that is negative as an acceptor, while a neutral one may still be a deep trap. There two charges are given where a level lies within 0.1 eV, and a neutral defect's spread carrier counts as given up. The screening length is 2π times the in-plane polarisability. One-electron levels are Kohn–Sham eigenvalues above that method's valence band, aligned by the far atoms with no charge correction. They're among the ten bands on either side of the last filled one, less those that spread over the cell. Without spin or spin–orbit coupling each holds two electrons. HSE06's solid reservoirs have r²SCAN+rVV10's cells, which are scaled to its own minimum unless they hold layers, chains or molecules. In a limit that is rich in one of the host's elements, the monolayer sets the other's, and no further compound is considered. A method in which the monolayer is unstable against its elements has no such limits. Heights count from the bent sheet, and nearest atoms are in Å from the defect's middle, with z along the normal. Moments are Hirshfeld's. A small v is a vacancy.", "notes": ["In HSE06 and r²SCAN+rVV10 neutral Al_ad is metastable, since the same atoms are lower as another defect, which is described at the end. No barrier between them was calculated, and no other neutral value is of that form.", "At the charge +2, r²SCAN+rVV10 didn't hold a further hole at the defect.", "At the charge -2, r²SCAN+rVV10 didn't hold a further electron at the defect."], "host_values": {"lattice_constants_Å": {"HSE06": [3.221], "r²SCAN+rVV10": [3.233], "rev-vdW-DF2": [3.238]}, "bonds_in_HSE06_Å": {"W–Se": [2.51]}, "band_gap_eV": {"HSE06": 2.15, "screened hybrid": 2.67, "r²SCAN+rVV10": 1.77, "rev-vdW-DF2": 1.55, "r²SCAN+rVV10 with spin–orbit coupling": 1.42}, "valence_band_from_the_vacuum_eV": {"HSE06": -5.4, "screened hybrid": -5.7, "r²SCAN+rVV10": -5.26, "rev-vdW-DF2": -5.24, "r²SCAN+rVV10 with spin–orbit coupling": -5.03}, "static_screening_length_in_r²SCAN+rVV10_Å": 43.5, "formation_energy_eV_per_formula_unit": {"HSE06": -1.9, "r²SCAN+rVV10": -1.58, "rev-vdW-DF2": -1.44}}, "formation_energy_when_neutral_eV": {"caution": "Some of these results are doubtful; see the notes after them.", "from fcc Al": {"HSE06": 2.71, "r²SCAN+rVV10": 2.71, "rev-vdW-DF2": 2.23}, "notes_on_the_results": {"caution": ["At the charge 0 the same atoms were 0.3 eV lower as another defect, in HSE06, which isn't counted."]}}, "energy_released_as_the_free_neutral_atom_joins_the_sheet_eV": {"HSE06": 0.72, "r²SCAN+rVV10": 1.03, "rev-vdW-DF2": 1.12}, "charge_with_the_Fermi_level_at_mid_gap": {"HSE06": "+1", "screened hybrid": "+1", "r²SCAN+rVV10": "+1", "rev-vdW-DF2": "+1"}, "charges_stable_within_the_gap": {"HSE06": [1, 0], "screened hybrid": [1, 0, -1]}, "charge_transition_levels": [{"transition": "(+1/0)", "caution": "Some of these results are doubtful; see the notes after them.", "from_the_vacuum_eV": {"HSE06": -3.92, "screened hybrid": -4.01, "r²SCAN+rVV10": -4.08, "rev-vdW-DF2": -4.24, "r²SCAN+rVV10 with spin–orbit coupling": -4.1}, "above_the_valence_band_eV": {"HSE06": 1.48, "screened hybrid": 1.69, "r²SCAN+rVV10": 1.18, "rev-vdW-DF2": 0.99, "r²SCAN+rVV10 with spin–orbit coupling": 0.93}, "below_the_conduction_band_eV": {"HSE06": 0.67, "screened hybrid": 0.98, "r²SCAN+rVV10": 0.58, "rev-vdW-DF2": 0.55, "r²SCAN+rVV10 with spin–orbit coupling": 0.49}, "notes_on_the_results": {"caution": ["At the charge 0 the same atoms were 0.3 eV lower as another defect, in HSE06, which isn't counted."]}}, {"transition": "(0/-1)", "caution": "Some of these results are doubtful; see the notes after them.", "from_the_vacuum_eV": {"HSE06": -3.19, "screened hybrid": -3.27, "r²SCAN+rVV10": -3.35, "rev-vdW-DF2": -3.53, "r²SCAN+rVV10 with spin–orbit coupling": -3.36}, "above_the_valence_band_eV": {"HSE06": 2.21, "screened hybrid": 2.43, "r²SCAN+rVV10": 1.91, "rev-vdW-DF2": 1.71, "r²SCAN+rVV10 with spin–orbit coupling": 1.66}, "below_the_conduction_band_eV": {"HSE06": -0.06, "screened hybrid": 0.23, "r²SCAN+rVV10": -0.15, "rev-vdW-DF2": -0.16, "r²SCAN+rVV10 with spin–orbit coupling": -0.24}, "notes_on_the_results": {"caution": ["At the charge 0 the same atoms were 0.3 eV lower as another defect, in HSE06, which isn't counted."]}}], "agreement_of_the_methods": "HSE06, r²SCAN+rVV10 and rev-vdW-DF2 agree on the sign of the formation energy from the elements, and span 0.48 eV, or 18% of the largest. HSE06, screened hybrid, r²SCAN+rVV10 and rev-vdW-DF2 agree on its charge at mid-gap. From the vacuum, the 4 functionals' (+1/0) levels span 0.32 eV, or 15% of HSE06's gap. From the vacuum, the 4 functionals' (0/-1) levels span 0.34 eV, or 16% of HSE06's gap.", "states": [{"charge": 1, "method": "HSE06", "net_spin_μB": 0, "structure": "One Al lies 1.98 Å beyond the sheet's outer plane of atoms, in line with a site of W along the normal, with 3 Se at 2.75 Å.", "Bader_charges_e": ["Al +0.88"], "one_electron_levels_in_the_gap_eV": {"HSE06": ["1.97 (×2): empty, 45% on Se, 45% on W, 9% on Al"], "r²SCAN+rVV10 with spin–orbit coupling": ["1.29 (×2): empty", "1.35 (×2): empty"]}, "charge_correction_eV": 0.86, "nearest_atoms": ["Al 0.00 0.00 3.70", "Se 1.66 -0.96 1.73", "Se 0.00 1.91 1.73", "Se -1.66 -0.96 1.73", "W 0.00 0.00 0.07"]}, {"charge": 0, "method": "HSE06", "net_spin_μB": 1, "structure": "One Al lies 2.06 Å beyond the sheet's outer plane of atoms, bridging two atoms, with 2 Se at 2.69 Å.", "largest_moments_μB": ["Al 0.21", "W 0.06", "W 0.06", "W 0.06", "W 0.06", "W 0.06"], "Bader_charges_e": ["Al +0.70"], "one_electron_levels_in_the_gap_eV": {"HSE06": ["1.64: up, filled, 40% on Se, 40% on W, 21% on Al", "2.00: down, empty, 46% on Se, 46% on W, 8% on Al"], "r²SCAN+rVV10 with spin–orbit coupling": ["1.20: filled"]}, "nearest_atoms": ["Al 0.00 0.00 3.78", "Se 0.35 1.69 1.72", "Se -1.29 -1.16 1.72", "Se 1.98 -1.15 1.74", "W 0.37 -0.22 0.05"]}, {"charge": -1, "method": "HSE06", "net_spin_μB": 0, "structure": "One Al lies 2.02 Å beyond the sheet's outer plane of atoms, bridging two atoms, with 2 Se at 2.62 Å.", "Bader_charges_e": ["Al +0.68"], "one_electron_levels_in_the_gap_eV": {"HSE06": ["1.59: filled, 46% on W, 42% on Se, 12% on Al"], "r²SCAN+rVV10 with spin–orbit coupling": ["1.17 (×2): filled"]}, "charge_correction_eV": 0.78, "nearest_atoms": ["Al 0.00 0.00 3.73", "Se 1.64 -0.38 1.72", "Se -1.64 -0.38 1.72", "Se 0.00 2.44 1.74", "Se 0.00 -3.13 1.83", "W 0.00 0.60 0.05"], "next_states_found": [{"higher_by_eV": {"HSE06": 0.12}, "net_spin_μB": 2, "structure": "One Al lies 2.22 Å beyond the sheet's outer plane of atoms, bridging two atoms, with 2 Se at 2.62 and 2.89 Å."}]}], "the_same_neutral_atoms_as_another_defect": {"lower_by_eV": {"HSE06": 0.29, "r²SCAN+rVV10": 0.28}, "method": "HSE06", "net_spin_μB": 1, "structure": "One Se lies 2.59 Å outwards from a site of Se, with 1 Al at 2.17 Å. From it, that site's other neighbours are 3 W at 4.67 and 4.70 (×2) Å. One Al lies 0.43 Å outwards and 0.13 Å sideways from a site of Se, with 1 Se at 2.17 Å and 3 W at 2.79 (×2) and 2.86 Å."}, "run_times": ["r²SCAN+rVV10 single point in our DFT code (48 atoms): 22 s on 4 vCPUs (AMD EPYC).", "r²SCAN+rVV10 rough relaxations of the search, up to eight in turn, in our DFT code, 16 runs (49 atoms): 76 to 9,414 s each on 4 vCPUs (AMD EPYC 9755).", "relaxations with a learned potential, and not DFT (49 atoms): 6 s on one shared H100.", "r²SCAN+rVV10 single point in our DFT code, 5 runs (108 to 109 atoms): 76 to 133 s each on 16 vCPUs (AMD EPYC 9755, Intel Xeon, Intel Xeon 6975P-C).", "r²SCAN+rVV10 relaxation in our DFT code, 13 runs (109 atoms): 94 to 506 s each on 16 vCPUs (AMD EPYC 9755, Intel Xeon 6975P-C).", "HSE06 single point in our DFT code (108 atoms): 206 s on 16 vCPUs (Intel Xeon).", "HSE06 relaxation in our DFT code, 10 runs (109 atoms): 12 to 32 s each on one H100.", "r²SCAN+rVV10 search for a lower electronic state in our DFT code, 5 runs (109 atoms): 432 to 754 s each on 16 vCPUs (AMD EPYC 9755).", "HSE06 search for a lower electronic state in our DFT code, 4 runs (109 atoms): 43 to 54 s each on one H100.", "screened hybrid single point in our DFT code (108 atoms): 26 s on one H100.", "screened hybrid single point with a search for a lower electronic state in our DFT code, 3 runs (109 atoms): 41 to 130 s each on one H100.", "rev-vdW-DF2 single point in our DFT code (108 atoms): 39 s on 16 vCPUs (Intel Xeon).", "rev-vdW-DF2 relaxation with a search for a lower electronic state in our DFT code, 3 runs (109 atoms): 93 to 301 s each on 16 vCPUs (AMD EPYC 9755).", "r²SCAN+rVV10 spin–orbit single point in our DFT code (108 atoms): 21 s on one H100.", "r²SCAN+rVV10 spin–orbit single point with a search for a lower electronic state in our DFT code, 3 runs (109 atoms): 19 to 46 s each on one H100."]}